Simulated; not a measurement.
{"formula": "Be2GeSiAs4", "space_group": "I-4", "property": "refractive index and optical absorption", "method": {"name": "r²SCAN by independent particles, moved to HSE06's gap, without excitons, local fields, phonons or spin–orbit coupling", "program": "dft", "known_error": "In our tests on 54 crystals with direct gaps over 1.2 eV, it missed the refractive index measured below the gap by 3% on average, while Abbe numbers were about a quarter too high, and absorption near the edge was often only half the measured."}, "notes": ["The onsets share the error of HSE06's gap. In our tests on 150 semiconductors to which it gave 1 to 4 eV, HSE06 missed the measured gap by 0.3 eV on average, and was up to about 1 eV too narrow in ionic ones."], "caution": "Some of these results are doubtful; see the notes after them.", "values": {"refractive_index_at_long_wavelengths": 3.17, "electronic_permittivity": 10.0, "refractive_index_at_589_nm": 3.6, "refractive_index_at_589_nm_by_polarisation": {"across c": 3.61, "along c": 3.58}, "birefringence_at_long_wavelengths": 0.025, "birefringence_at_589_nm": 0.027, "abbe_number": null, "onset_of_direct_absorption_at_1_per_μm_eV": 2.14, "onset_above_band_gap_eV": 0.88, "onset_of_direct_absorption_at_10_per_μm_eV": 2.85, "direct_absorption_at_589_nm_per_μm": 0.92, "efficiency_of_an_ideal_solar_cell_0.5_μm_thick_by_direct_absorption_percent": 12.1}, "structure": {"cell": {"a": 5.367, "c": 10.745}, "sites": [["Be", "2a", 0, 0, 0], ["Be", "2c", 0, 0.5, 0.25], ["Ge", "2b", 0, 0, 0.5], ["Si", "2d", 0, 0.5, 0.75], ["As", "8g", 0.2274, 0.2441, 0.1273]], "relaxed_in": "r²SCAN", "starting_structure": "a calculated one from the Open Quantum Materials Database"}, "ground_state": {"method": "r²SCAN", "program": "dft", "energy_above_hull_meV_per_atom": 0, "magnetic_order": "none"}, "notes_on_the_results": {"notes": ["Every transition is moved up by 0.30 eV, which makes the least direct gap 1.72 eV, as in HSE06. The band gap in HSE06 is 1.26 eV, and without phonons nothing is absorbed between the two.", "The transition across r²SCAN's least direct gap, at Γ, is forbidden or nearly so: its Kane energy 2|p|²/m is under 0.01 eV. The first transition at that point whose mean Kane energy is 1 eV or more lies 0.21 eV higher.", "Direct absorption that is under 1 per μm, but can still matter in a thick piece, begins at the least direct gap of 1.72 eV.", "The polarisations' onsets lie close together: their spread, from where one reaches 1 per μm to where all do, is 0.04 eV.", "Up to 9 eV, the mean ε₂, smoothed, has a peak of 20 at 4.7 eV.", "Light of 589 nm lies above the direct gap, so the index there is the real part of a complex one, which we haven't tested and which can change fast with the wavelength. The mean index rises by 0.3912 from 656 to 486 nm, for an Abbe number of 6.7, which doesn't count, since the crystal absorbs at or near those wavelengths.", "Sunlight (AM1.5G) offers 37.3 mA/cm² above the band gap of 1.26 eV, of which a film 500 nm thick on a mirror, with no reflection at its front, absorbs 14.1. With only the radiative loss of a perfect absorber with that gap, a film's efficiency would be 12.1%. That counts only direct absorption. With so indirect a gap a real film also absorbs with a phonon's help, as silicon does, and could be far more efficient.", "Spin–orbit coupling, which is left out, narrows the band gap by 0.10 eV, and may move the onsets by as much.", "The remaining notes are on the crystal's structure and ground state.", "At its size, the gap in r²SCAN is typically 20 to 40% too narrow, by our tests, and can be under half the real one."]}, "run_times": {"this_property": ["HSE06 single point with band energies (8 atoms, 5×5×5 k-mesh, bands at 2 k-points): 58 s on 16 vCPUs (AMD EPYC).", "r²SCAN single point with independent-particle optics, 2 runs (8 atoms, 200 k-points): 8 s (1 k-point for the optics, 12 empty bands) and 2.4 min (31 empty bands) on 4 vCPUs (AMD EPYC).", "Together these used 26 vCPU-minutes."]}}